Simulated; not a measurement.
{"molecule": "IrHCl", "what": "How chlorohydridoiridium ionises, takes up an electron and breaks into ions, in the gas", "formula": "HClIr", "about": "Each species is calculated as one molecule in vacuum, in its lowest form found. Molecules are chosen to fill series, and some have never been made.", "series": ["The ions of MHCl, in the gas", "The ions of IrClX, in the gas", "The ions of IrHX, in the gas", "The ions of IrHₙCl, in the gas", "The ions of IrH₂₋ₙClₙ, in the gas", "The ions of IrHClₙ, in the gas", "Ions by the loss of H from MHCl, in the gas", "Ions by the loss of X from IrClX, in the gas", "Ions by the loss of H from IrHX, in the gas", "Ions by the loss of H from IrHClₙ, in the gas", "Ions by the loss of Cl from MHCl, in the gas", "Ions by the loss of Cl from IrClX, in the gas", "Ions by the loss of X from IrHX, in the gas", "Ions by the loss of Cl from IrHₙCl, in the gas", "Ions by the loss of Cl from IrHClₙ, in the gas"], "method": {"program": "PySCF 2.15.1, with density fitting. Our own code converges most of its orbitals, by direct minimisation, moves the atoms, and does some of its sums in a faster order.", "structures": "Relaxed in ωB97X-D3(BJ) and def2-TZVP (def2-SVP on C and H past 12 atoms), with core potentials beyond Kr, and with diffuse s and p functions for an anion. Differences of its forces gave the harmonic vibrations. Hirshfeld's charges and spins rest on spherical, spin-restricted Hartree–Fock atoms in their ground configurations, with fractional fillings.", "search": "A neutral's shapes, conformers and spins were searched with the learned potential OrbMol-v2, and then with DFT. Each ion was relaxed in its likely spins, first in def2-SVP, from the neutral's structure, from forms that the potential proposed and, with up to 8 atoms, from stretched and bent ones. It's the lowest form that any start reached, even if its bonds changed. Other isomers weren't searched for, and may lie lower.", "energies": "Differences of single points on those structures, with all electrons and scalar relativity (X2C), in x2c-TZVPPall with diffuse s, p and d functions (on H, x2c-TZVPall with a diffuse s). Each electronic state is the lowest found in ωB97X-D3(BJ), and the other methods start from it. Open shells are unrestricted, and so is a singlet where that was found to lower it. The main method is ωB97M-V, whose VV10 term is added after convergence, and B2GP-PLYP is a double hybrid. Each species has the spin that is lowest in ωB97M-V, unless all three other functionals put another lower. PBE0, and r²SCAN more so, tend to spread a hole or an extra electron too widely, which makes such ions too stable. An anion counts only if it holds its electron, in ωB97M-V and at its own structure, since the energy of one that doesn't depends on the basis.", "CCSD(T)": "On BHandHLYP's determinant of the same state, in x2c-QZVPPall with diffuse s to f functions (on H, x2c-TZVPPall with diffuse s and p). The empty orbitals are cut to the natural ones with fillings over about 10⁻⁴, and MP2 adds the rest. The valence is correlated, with the outer core of groups 1 to 12 and the filled d shell of groups 13 and 14. It isn't extrapolated to a complete basis.", "shared_terms": "Every method's value includes the same spin–orbit shift, from two-component X2C with Boettger's screening, in a split-valence basis, with 30% exact and 70% non-collinear Slater exchange, whose spin part is scaled where a transition metal's spin would otherwise change. In tests that scaling itself lowered a state by up to 0.14 eV (2% of an ionisation energy), and which states had it isn't recorded. The shift can also miss much of a degenerate level's lowering, which matters most in small radicals of heavy metals. Adiabatic values and thresholds are for 0 K, with the same unscaled zero-point energies. Vertical ones have none. An affinity is positive where the anion lies below the neutral.", "neutrals_whose_search_was_refined_in_PBE0-D3(BJ)_in_dft": ["IrCl"]}, "checks_against_measurements": ["On 24 measured vertical ionisation energies of transition metals' compounds (d⁰ and d¹⁰ halides and oxides, metallocenes and two carbonyls), ωB97M-V is off by a mean of 0.22 eV (2.3%), which passes the limit of 5% that was set beforehand, as do its trends. It had no case like this one, so this counts as unchecked.", "On 23 measured adiabatic ionisation energies of transition metals' compounds (small oxides, carbonyls, Cp compounds and three monofluorides), ωB97M-V is off by a mean of 0.22 eV (2.9%), which passes the limit of 5% that was set beforehand, as do its trends. It had no case like this one, so this counts as unchecked.", "On 36 measured adiabatic electron affinities of transition metals' compounds (mostly oxides and carbonyls, with only two halides), ωB97M-V is off by a mean of 0.20 eV (9.8%), which passes the limit of 12% that was set beforehand, as do its trends. It had no case like this one, so this counts as unchecked.", "On 14 measured vertical detachment energies (two thirds of them of metal halides' closed-shell anions), ωB97M-V is off by a mean of 0.13 eV (2.7%), but that is too few to judge. It gave no value for 1 more. Its mean signed error is -2.0%, and its largest is 0.22 eV. Its differences between related molecules are 17% off, and 5 of the 5 that are clearly not zero have the right sign. The other methods' mean errors are PBE0-D3(BJ) 11.1% on 14, r²SCAN-D4 15.0% on 14, B2GP-PLYP-D3(BJ) 5.4% on 14, CCSD(T) 1.2% on 14.", "On 16 measured thresholds of dissociative ionisation (of halomethanes, three hydrides and three carbonyls), ωB97M-V is off by a mean of 0.25 eV (2.1%), which passes the limit of 3% that was set beforehand, as do its trends. It had no case like this one, so this counts as unchecked.", "Vertical affinities and the other thresholds have no check of their own."], "check_of_the_search": "120 of these molecules, of up to 25 atoms, were drawn at random and calculated again from other starts, with twice the search. Of 63 main-group ones, 59 kept their ionisation energies and adiabatic affinity within 0.05 eV (about 0.5% of an ionisation energy), and in 1 a value changed by over 0.2 eV or only one search found the ion. Of 57 with a transition metal, 54 kept their ionisation energies and adiabatic affinity within 0.05 eV (about 0.5% of an ionisation energy), and in none a value changed by over 0.2 eV or only one search found the ion.", "check_in_a_second_code": "Psi4 1.11 repeated ωB97M-V's single points for 56 small molecules drawn at random, from its own first guess and with no search for the electronic state. Of 99 adiabatic ionisation energies and affinities, 88 agree within 0.02 eV (about 0.2% of an ionisation energy, or 1% of an affinity), and 9 differ by over 0.1 eV. In 8 of those Psi4's total energies are the higher, as they would be if it stopped in a higher state. The median difference is 0.3 meV. ", "doubts": ["Some of these results are doubtful; see the notes after them."], "ionisation": {"vertical_ionisation_energy": {"eV": {"ωB97M-V": 9.17, "PBE0-D3(BJ)": 9.08, "r²SCAN-D4": 9.01, "B2GP-PLYP-D3(BJ)": 9.19, "CCSD(T)": 9.13}, "agreement": "They agree on its sign, and span 0.18 eV (2% of ωB97M-V's).", "of_which_eV": {"spin–orbit": -0.03}}, "adiabatic_ionisation_energy": {"eV": {"ωB97M-V": 9.06, "PBE0-D3(BJ)": 8.97, "r²SCAN-D4": 8.92, "B2GP-PLYP-D3(BJ)": 9.05, "CCSD(T)": 9.03}, "agreement": "They agree on its sign, and span 0.14 eV (2% of ωB97M-V's).", "of_which_eV": {"zero-point": 0.01, "spin–orbit": -0.02}}, "the_ion's_relaxation_from_the_neutral's_structure_in_ωB97M-V_eV": -0.14, "the_orbital_that_is_emptied_in_ωB97M-V": {"percent_on": {"Ir 5d": 78, "Cl 3p": 21}, "rms_radius_Å": 1.4, "without_that_electron_it_is_a": "triplet"}}, "attachment": {"vertical_electron_affinity": {"eV": {"ωB97M-V": 1.6, "PBE0-D3(BJ)": 1.67, "r²SCAN-D4": 1.79, "B2GP-PLYP-D3(BJ)": 1.7, "CCSD(T)": 1.75}, "agreement": "They agree on its sign, and span 0.19 eV (12% of ωB97M-V's).", "of_which_eV": {"spin–orbit": -0.17}}, "adiabatic_electron_affinity": {"eV": {"ωB97M-V": 2.72, "PBE0-D3(BJ)": 2.6, "r²SCAN-D4": 2.68, "B2GP-PLYP-D3(BJ)": 2.7, "CCSD(T)": 2.72}, "agreement": "They agree on its sign, and span 0.12 eV (4% of ωB97M-V's).", "of_which_eV": {"zero-point": 0.02, "spin–orbit": 0.15}}, "anion's_vertical_detachment_energy": {"eV": {"ωB97M-V": 3.0, "PBE0-D3(BJ)": 2.91, "r²SCAN-D4": 2.97, "B2GP-PLYP-D3(BJ)": 3.1, "CCSD(T)": 3.07}, "agreement": "They agree on its sign, and span 0.19 eV (6% of ωB97M-V's).", "of_which_eV": {"spin–orbit": -0.07}}, "the_ion's_relaxation_from_the_neutral's_structure_in_ωB97M-V_eV": -0.79, "the_extra_electron's_orbital_in_the_relaxed_anion_in_ωB97M-V": {"percent_on": {"Ir 6s": 50, "Ir 5d": 46}, "rms_radius_Å": 1.6, "without_that_electron_it_is_a": "quartet"}}, "breaking": {"a_threshold_is": "The least energy that an electron has to bring, for two parts at rest in their lowest forms. An ion can appear later than that, since no barrier or rate of breaking is calculated, and attachment happens only at the molecule's resonances, which aren't calculated either. A negative threshold means that the step gives out energy. To break a bond into neutrals or an ion pair, an electron usually has to excite the molecule first, which can take several eV more than the energy given. Only the breaks that are listed were calculated, and another, such as one within a ligand or the loss of H2 or HX, may need less.", "breaks": [{"parts": [{"species": "IrCl", "name": "iridium monochloride", "spins": {"IrCl": "triplet", "IrCl⁺": "quartet", "IrCl⁻": "quartet"}, "in_ωB97M-V_eV": {"adiabatic ionisation energy": 9.02, "adiabatic electron affinity": 1.75}}, {"species": "H", "name": "hydrogen atom", "spins": {"H": "doublet", "H⁺": "singlet", "H⁻": "singlet"}, "in_ωB97M-V_eV": {"adiabatic ionisation energy": 13.45, "adiabatic electron affinity": 0.76}}], "thresholds": [{"bond dissociation energy at 0 K": "IrHCl → IrCl + H", "eV": {"ωB97M-V": 2.83, "PBE0-D3(BJ)": 2.85, "r²SCAN-D4": 2.89, "B2GP-PLYP-D3(BJ)": 2.82, "CCSD(T)": 2.93}, "agreement": "They agree on its sign, and span 0.11 eV (4% of ωB97M-V's).", "of_which_eV": {"zero-point": -0.18, "spin–orbit": -0.23}}, {"dissociative ionisation": "e⁻ + IrHCl → IrCl⁺ + H + 2 e⁻", "eV": {"ωB97M-V": 11.85, "PBE0-D3(BJ)": 11.82, "r²SCAN-D4": 11.94, "B2GP-PLYP-D3(BJ)": 11.91, "CCSD(T)": 11.95}, "agreement": "They agree on its sign, and span 0.13 eV (1% of ωB97M-V's).", "of_which_eV": {"zero-point": -0.18, "spin–orbit": -0.26}, "dissociation_energy_of_IrHCl⁺_into_these_in_ωB97M-V_eV": 2.79}, {"dissociative ionisation": "e⁻ + IrHCl → IrCl + H⁺ + 2 e⁻", "eV": {"ωB97M-V": 16.28, "PBE0-D3(BJ)": 16.49, "r²SCAN-D4": 16.5, "B2GP-PLYP-D3(BJ)": 16.4, "CCSD(T)": 16.53}, "agreement": "They agree on its sign, and span 0.25 eV (2% of ωB97M-V's).", "of_which_eV": {"zero-point": -0.18, "spin–orbit": -0.23}, "dissociation_energy_of_IrHCl⁺_into_these_in_ωB97M-V_eV": 7.22}, {"dissociative attachment": "e⁻ + IrHCl → IrCl⁻ + H", "eV": {"ωB97M-V": 1.07, "PBE0-D3(BJ)": 1.01, "r²SCAN-D4": 0.95, "B2GP-PLYP-D3(BJ)": 0.95, "CCSD(T)": 0.93}, "agreement": "They agree on its sign, and span 0.14 eV (13% of ωB97M-V's).", "of_which_eV": {"zero-point": -0.19, "spin–orbit": -0.07}, "dissociation_energy_of_IrHCl⁻_into_these_in_ωB97M-V_eV": 3.8}, {"dissociative attachment": "e⁻ + IrHCl → IrCl + H⁻", "eV": {"ωB97M-V": 2.06, "PBE0-D3(BJ)": 2.27, "r²SCAN-D4": 2.22, "B2GP-PLYP-D3(BJ)": 2.31, "CCSD(T)": 2.2}, "agreement": "They agree on its sign, and span 0.25 eV (12% of ωB97M-V's).", "of_which_eV": {"zero-point": -0.18, "spin–orbit": -0.23}, "dissociation_energy_of_IrHCl⁻_into_these_in_ωB97M-V_eV": 4.79}, {"ion pair": "e⁻ + IrHCl → IrCl⁺ + H⁻ + e⁻", "eV": {"ωB97M-V": 11.09, "PBE0-D3(BJ)": 11.23, "r²SCAN-D4": 11.27, "B2GP-PLYP-D3(BJ)": 11.4, "CCSD(T)": 11.23}, "agreement": "They agree on its sign, and span 0.31 eV (3% of ωB97M-V's).", "of_which_eV": {"zero-point": -0.18, "spin–orbit": -0.26}}]}, {"parts": [{"species": "IrH", "name": "iridium monohydride", "spins": {"IrH": "triplet", "IrH⁺": "quartet", "IrH⁻": "doublet"}, "in_ωB97M-V_eV": {"adiabatic ionisation energy": 8.81, "adiabatic electron affinity": 1.14}}, {"species": "Cl", "name": "chlorine atom", "spins": {"Cl": "doublet", "Cl⁺": "triplet", "Cl⁻": "singlet"}, "in_ωB97M-V_eV": {"adiabatic ionisation energy": 12.99, "adiabatic electron affinity": 3.59}}], "thresholds": [{"bond dissociation energy at 0 K": "IrHCl → IrH + Cl", "eV": {"ωB97M-V": 3.41, "PBE0-D3(BJ)": 3.38, "r²SCAN-D4": 3.48, "B2GP-PLYP-D3(BJ)": 3.33, "CCSD(T)": 3.32}, "agreement": "They agree on its sign, and span 0.16 eV (5% of ωB97M-V's).", "of_which_eV": {"zero-point": -0.06, "spin–orbit": -0.05}}, {"dissociative ionisation": "e⁻ + IrHCl → IrH⁺ + Cl + 2 e⁻", "eV": {"ωB97M-V": 12.22, "PBE0-D3(BJ)": 12.19, "r²SCAN-D4": 12.31, "B2GP-PLYP-D3(BJ)": 12.15, "CCSD(T)": 12.06}, "agreement": "They agree on its sign, and span 0.25 eV (2% of ωB97M-V's).", "of_which_eV": {"zero-point": -0.06, "spin–orbit": -0.03}, "dissociation_energy_of_IrHCl⁺_into_these_in_ωB97M-V_eV": 3.15}, {"dissociative ionisation": "e⁻ + IrHCl → IrH + Cl⁺ + 2 e⁻", "eV": {"ωB97M-V": 16.39, "PBE0-D3(BJ)": 16.35, "r²SCAN-D4": 16.51, "B2GP-PLYP-D3(BJ)": 16.22, "CCSD(T)": 16.22}, "agreement": "They agree on its sign, and span 0.29 eV (2% of ωB97M-V's).", "of_which_eV": {"zero-point": -0.06, "spin–orbit": -0.02}, "dissociation_energy_of_IrHCl⁺_into_these_in_ωB97M-V_eV": 7.33}, {"dissociative attachment": "e⁻ + IrHCl → IrH⁻ + Cl", "eV": {"ωB97M-V": 2.27, "PBE0-D3(BJ)": 2.19, "r²SCAN-D4": 2.18, "B2GP-PLYP-D3(BJ)": 2.16, "CCSD(T)": 1.9}, "agreement": "They agree on its sign, and span 0.37 eV (16% of ωB97M-V's).", "of_which_eV": {"zero-point": -0.07, "spin–orbit": 0.06}, "dissociation_energy_of_IrHCl⁻_into_these_in_ωB97M-V_eV": 4.99}, {"dissociative attachment": "e⁻ + IrHCl → IrH + Cl⁻", "eV": {"ωB97M-V": -0.18, "PBE0-D3(BJ)": -0.14, "r²SCAN-D4": -0.09, "B2GP-PLYP-D3(BJ)": -0.18, "CCSD(T)": -0.2}, "agreement": "They agree on its sign, and span 0.11 eV (61% of ωB97M-V's).", "of_which_eV": {"zero-point": -0.06, "spin–orbit": -0.01}, "dissociation_energy_of_IrHCl⁻_into_these_in_ωB97M-V_eV": 2.54}, {"ion pair": "e⁻ + IrHCl → IrH⁺ + Cl⁻ + e⁻", "eV": {"ωB97M-V": 8.63, "PBE0-D3(BJ)": 8.67, "r²SCAN-D4": 8.74, "B2GP-PLYP-D3(BJ)": 8.65, "CCSD(T)": 8.54}, "agreement": "They agree on its sign, and span 0.20 eV (2% of ωB97M-V's).", "of_which_eV": {"zero-point": -0.06, "spin–orbit": 0.01}}]}], "notes": ["In ωB97M-V the lowest dissociative ionisation here is e⁻ + IrHCl → IrCl⁺ + H + 2 e⁻, at 11.85 eV. It's the lowest in the other methods too.", "In ωB97M-V the lowest dissociative attachment here is e⁻ + IrHCl → IrH + Cl⁻, at -0.18 eV. It's the lowest in the other methods too."]}, "structures": [{"species": "IrHCl", "spin": "doublet", "⟨S²⟩_in_ωB97M-V": 0.75, "spins_relaxed": ["doublet", "quartet"], "electronic_energies_of_other_low_spins_over_this_one_eV": {"quartet": {"ωB97M-V": 0.24, "PBE0-D3(BJ)": 0.25, "r²SCAN-D4": 0.13, "B2GP-PLYP-D3(BJ)": 0.3}}, "starts_relaxed": {"by the learned potential": 18, "by DFT": 10}, "in_ωB97X-D3(BJ)": {"parts": [{"part": "Ir", "count": 1, "Hirshfeld_charge_e": 0.22, "Hirshfeld_spin": 1.0}, {"part": "H", "count": 1, "distances_Å": {"Ir–H": 1.541}, "Hirshfeld_charge_e": -0.02, "Hirshfeld_spin": 0.0}, {"part": "Cl", "count": 1, "distances_Å": {"Ir–Cl": 2.2}, "Hirshfeld_charge_e": -0.2, "Hirshfeld_spin": 0.0}], "angles_degrees": {"Cl–Ir–H": [103]}, "zero_point_energy_eV": 0.207, "harmonic_wavenumbers_cm⁻¹": "410 511 2418", "atoms_Å": "Ir 0.000 0.000 0.000; H 1.215 -0.858 -0.403; Cl -1.547 -0.623 -1.434"}}, {"species": "IrHCl⁺", "spin": "triplet", "⟨S²⟩_in_ωB97M-V": 2.01, "spins_relaxed": ["singlet", "triplet", "quintet"], "electronic_energies_of_other_low_spins_over_this_one_eV": {"singlet": {"ωB97M-V": 0.28, "PBE0-D3(BJ)": 0.28, "r²SCAN-D4": 0.2, "B2GP-PLYP-D3(BJ)": 0.25, "note": "This is a mixture of spins (⟨S²⟩ is 1.00 in ωB97M-V), so the pure singlet's gap may differ much. It's probably about twice as large."}}, "starts_relaxed": {"by the learned potential": 64, "by DFT": 18}, "in_ωB97X-D3(BJ)": {"parts": [{"part": "Ir", "count": 1, "Hirshfeld_charge_e": 0.77, "Hirshfeld_spin": 1.69}, {"part": "H", "count": 1, "distances_Å": {"Ir–H": 1.532}, "Hirshfeld_charge_e": 0.08, "Hirshfeld_spin": -0.01}, {"part": "Cl", "count": 1, "distances_Å": {"Ir–Cl": 2.119}, "Hirshfeld_charge_e": 0.15, "Hirshfeld_spin": 0.32}], "angles_degrees": {"Cl–Ir–H": [92]}, "zero_point_energy_eV": 0.218, "harmonic_wavenumbers_cm⁻¹": "479 606 2427", "atoms_Å": "Ir 0.000 0.000 0.000; H 1.082 -0.938 -0.544; Cl -1.406 -0.651 -1.445"}}, {"species": "IrHCl⁻", "spin": "triplet", "⟨S²⟩_in_ωB97M-V": 2.01, "spins_relaxed": ["singlet", "triplet", "quintet"], "electronic_energies_of_other_low_spins_over_this_one_eV": {"singlet": {"ωB97M-V": 0.41, "PBE0-D3(BJ)": 0.38, "r²SCAN-D4": 0.42, "B2GP-PLYP-D3(BJ)": 0.43, "note": "This is a mixture of spins (⟨S²⟩ is 1.00 in ωB97M-V), so the pure singlet's gap may differ much. It's probably about twice as large."}}, "starts_relaxed": {"by the learned potential": 44, "by DFT": 18}, "in_ωB97X-D3(BJ)": {"parts": [{"part": "Ir", "count": 1, "Hirshfeld_charge_e": -0.34, "Hirshfeld_spin": 1.91}, {"part": "H", "count": 1, "distances_Å": {"Ir–H": 1.65}, "Hirshfeld_charge_e": -0.19, "Hirshfeld_spin": 0.01}, {"part": "Cl", "count": 1, "distances_Å": {"Ir–Cl": 2.353}, "Hirshfeld_charge_e": -0.47, "Hirshfeld_spin": 0.07}], "angles_degrees": {"Cl–Ir–H": [180]}, "zero_point_energy_eV": 0.191, "harmonic_wavenumbers_cm⁻¹": "291 408 410 1974", "atoms_Å": "Ir 0.000 0.000 0.000; H 1.524 -0.040 0.630; Cl -2.174 0.062 -0.896"}}], "notes_on_the_results": {"doubts": ["ωB97M-V is 0.37 eV from CCSD(T) for e⁻ + IrHCl → IrH⁻ + Cl, so the main value is unsure.", "The doublet of IrCl⁻ lies too close to its quartet to be sure of its spin.", "In the reference determinant of B2GP-PLYP-D3(BJ), IrH⁻ is a mixture of spins (⟨S²⟩ is 1.06, against 0.75 for a pure doublet), which makes B2GP-PLYP-D3(BJ) less sure.", "The lowest state of IrHCl⁻ at the neutral's structure differs from the neutral's by more than one electron's orbital, so a spectrum's first strong band may be another's."]}, "run_times": ["search over shapes, conformers and spins, with the learned potential OrbMol-v2, 2 runs (2 to 3 atoms): 12 s each on 4 vCPUs (AMD EPYC).", "ωB97X-D3(BJ) relaxations of a neutral species, with its vibrations, and its single points in four functionals and with spin–orbit coupling, and its ions at that structure, its Hartree–Fock orbitals and its dipole in small fields, in PySCF, 5 runs (1 to 3 atoms): 6 to 1,192 s each on 4 vCPUs (AMD EPYC, Intel Xeon).", "CCSD(T) in a quadruple-zeta basis, in PySCF, 6 runs (2 to 3 atoms): 127 to 505 s each on 8 vCPUs (AMD EPYC, Intel Xeon).", "search over the ions' shapes, conformers and spins, with the learned potential OrbMol-v2 (3 atoms): 25 s on 4 vCPUs (AMD EPYC).", "ωB97X-D3(BJ) relaxations of a cation, with its vibrations, and its single points in four functionals and with spin–orbit coupling, in PySCF, 5 runs (1 to 3 atoms): 4 to 446 s each on 4 vCPUs (AMD EPYC).", "ωB97X-D3(BJ) relaxations of an anion, with its vibrations, and its single points in four functionals and with spin–orbit coupling, in PySCF, 5 runs (1 to 3 atoms): 4 to 452 s each on 4 vCPUs (AMD EPYC).", "CCSD(T) in a quadruple-zeta basis, in PySCF, 9 runs (1 to 2 atoms): 4 to 97 s each on 4 vCPUs (AMD EPYC, Intel Xeon)."]}